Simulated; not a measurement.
{"material": "amorphous SiO₂/largely crystalline HfO₂ with an oxide layer of 75% Ac and 25% Sr", "family": "dipole layers between amorphous silica and largely crystalline hafnia", "design": {"dopant": "Ac", "codopant": "Sr", "share": 25}, "added_cations_1e14_per_cm2": {"Ac": 5.44, "Sr": 1.81}, "method": "Learned potentials made this structure. NEP89 quenched the two films, and PET-MAD relaxed them, and then, with every mass set to 25 u, melted the middle of the stack at 5000 K, held it at 3200 K for 4.5 ps, cooled it to 1400 K in 9 ps and then to 100 K, and relaxed it. r²SCAN at 500 eV (PAW, Γ point, dipole correction) then relaxed it for up to 12 steps, towards 0.12 eV/Å. Atoms tagged 0 stayed where the potentials put them, and those tagged 2 moved as one body. The undoped stacks' and crystalline oxides' values were calculated beforehand in the DFT code, with the same PAW files. A threshold shift is the vacuum step of a blank, which is the same stack with a layer of HfO₂, less this stack's.", "check_against_measurements": "This method missed its check: for six elements, differences between mean shifts were 0.32 V off, where 0.25 was allowed and predicting no change gives 0.44. That supports a large change's direction, and not its size. The other quantities are unchecked. No measured shift was compared for Ac. Measured with Sr alone, in other stacks: the most negative of five caps of unknown dose (Kirsch et al., Applied Physics Letters, 2008), whose shifts were 0.25 to 0.6 V in size (Sivasubramani et al., VLSI Symposium 2007).", "limits": "There is no silicon channel, gate metal or fixed charge, and the layer was put at the interface by hand. The potentials have no explicit long-range electrostatics. PET-MAD's energies favour large dipoles more than r²SCAN's do, so it probably exaggerates differences between layers. The slab's free faces can set its gap. The melt's height is fixed by an assumed volume for each oxide, which the added thickness mostly repeats.", "note": "This is one small glass. Its step scatters from glass to glass by 0.6 to 1.2 V, depending on the layer, so only the mean of many is a prediction. A state's shares are as the DFT code divides it among the atoms, and another division would give other shares.", "zero_of_the_shifts": "The blank only adds HfO₂ to HfO₂, which should shift nothing, yet its vacuum step lies 0.26 ± 0.05 V from that of the stack with no layer, for an unknown cause. So the zero of these shifts is unsure by about that much, and those from the blank were mostly more negative than the measured ones.", "threshold_shift_of_all_cells_V": {"mean": -0.721, "standard_error": 0.079, "cells": 128, "mean_from_the_stack_with_no_layer": -0.456}, "r2SCAN": {"vacuum_step_hafnia_less_silica_eV": -0.839, "slab_gap_eV": 3.747, "highest_filled_state_shares": {"O": 0.87, "Si": 0.0, "Hf": 0.0, "Ac": 0.12, "Sr": 0.01}, "lowest_empty_state_shares": {"O": 0.62, "Si": 0.05, "Hf": 0.07, "Ac": 0.17, "Sr": 0.09}, "threshold_shift_V": -0.778, "largest_force_left_eV_per_angstrom": 0.111, "dopants": {"Ac": {"effective_coordination_number": 5.7, "oxygen_bond_angstrom": 2.535, "share_of_its_oxygens_on_Si": 0.43, "share_of_its_oxygens_on_Hf": 0.6}, "Sr": {"effective_coordination_number": 3.9, "oxygen_bond_angstrom": 2.445, "share_of_its_oxygens_on_Si": 0.67, "share_of_its_oxygens_on_Hf": 0.44}}, "Si_O_Si_bridges": 41, "oxygens_on_one_Si": 14, "O_O_bonds": 0}, "structure_from_the_learned_potentials": {"cell_angstrom": [10.5, 10.5, 30.0], "elements": "O O O O Si O Si O O O O O Si O O Si Si Si O Si Si O O O Si O Si O O Si O O O Si O O O O O Si Si O O Si O O O O O Si Si O O O O O O Si Si O Si O O O Si Si O O Si O O Si O O Hf Hf O O O O O O O O O Hf Hf O Hf O Hf Hf Hf Hf O O Hf O Hf O O O O O O O O Hf Hf O Hf Hf Hf O O O Hf O O O O O O Hf O Hf O O O O O O Hf Hf O O O Hf O O O O Hf Hf O O O Ac Sr O Ac O Ac Ac O O Sr O Ac Ac O O O", "tags": "1011000011011110101110010000111011011111000100010111010000001110010100101121121211222112121112222122121112122222112222212112111112122121111222121111111111111111111", "positions_angstrom": [[3.242, 7.928, 10.45], [8.443, 6.073, 7.999], [9.262, 2.752, 16.879], [6.262, 3.023, 13.892], [9.724, 2.888, 8.48], [2.887, 0.908, 8.185], [4.263, 3.494, 7.152], [10.034, 6.24, 5.989], [0.848, 9.229, 10.266], [8.892, 0.542, 12.15], [4.219, 4.968, 6.486], [9.87, 6.494, 10.453], [3.701, 1.731, 9.315], [4.534, 5.595, 10.731], [9.007, 3.178, 12.012], [7.697, 0.242, 6.01], [3.534, 0.61, 12.135], [8.454, 5.959, 6.366], [5.164, 1.06, 9.305], [0.513, 10.095, 15.876], [10.356, 2.473, 15.731], [3.634, 6.554, 8.347], [2.22, 6.694, 6.183], [3.56, 1.108, 13.642], [1.938, 1.7, 7.098], [7.77, 4.581, 5.776], [6.352, 8.117, 6.27], [4.83, 7.526, 6.125], [3.648, 5.765, 16.398], [6.051, 0.601, 10.538], [9.93, 3.432, 14.463], [3.028, 2.708, 6.396], [8.922, 8.816, 9.193], [8.923, 5.532, 9.453], [8.655, 2.882, 7.293], [9.286, 1.885, 9.72], [4.797, 5.362, 14.043], [7.922, 9.154, 14.638], [3.174, 1.642, 10.879], [8.663, 1.807, 11.215], [7.491, 9.409, 8.653], [9.236, 10.458, 5.566], [0.541, 7.594, 8.084], [2.021, 8.604, 11.205], [6.641, 9.567, 5.538], [3.904, 3.24, 8.745], [10.012, 4.357, 9.115], [6.856, 9.807, 10.087], [6.643, 8.289, 7.852], [3.41, 6.354, 9.94], [4.67, 6.432, 15.24], [1.166, 7.488, 12.084], [7.672, 0.173, 7.644], [8.284, 5.197, 13.556], [0.144, 10.117, 7.851], [0.609, 8.67, 5.683], [5.844, 3.1, 6.982], [0.024, 8.908, 8.932], [0.727, 7.261, 6.483], [7.322, 1.73, 5.458], [9.504, 4.256, 13.116], [6.98, 1.849, 11.044], [0.322, 5.045, 12.505], [1.306, 0.767, 5.926], [0.179, 10.134, 6.221], [0.7, 6.082, 11.294], [0.671, 2.4, 7.899], [3.99, 7.816, 14.703], [3.73, 6.478, 6.75], [7.495, 7.1, 5.724], [5.108, 0.168, 11.804], [7.357, 3.101, 6.364], [2.966, 3.857, 18.334], [10.058, 1.968, 20.857], [7.423, 7.274, 24.114], [4.151, 5.512, 18.394], [10.3, 8.948, 20.931], [8.57, 2.024, 24.542], [1.844, 1.623, 19.472], [8.897, 3.776, 22.729], [2.125, 9.183, 19.882], [9.1, 5.929, 16.912], [3.32, 5.52, 24.54], [0.923, 3.771, 22.536], [0.884, 9.024, 24.495], [5.7, 1.072, 17.383], [9.145, 2.321, 18.958], [8.572, 9.022, 24.542], [6.187, 3.665, 20.263], [6.171, 3.776, 22.529], [3.322, 9.471, 15.54], [2.585, 1.982, 17.635], [1.101, 7.431, 20.427], [7.423, 3.774, 24.116], [3.326, 9.028, 24.538], [6.13, 9.026, 24.483], [4.762, 9.026, 23.009], [1.387, 2.862, 16.1], [10.014, 9.025, 23.02], [3.325, 2.025, 24.538], [5.252, 5.46, 20.748], [3.642, 3.774, 22.721], [10.347, 5.725, 20.844], [7.47, 9.075, 20.698], [2.963, 8.414, 17.162], [3.646, 7.275, 22.729], [1.295, 9.176, 14.737], [4.762, 2.026, 23.008], [7.426, 0.273, 24.115], [0.881, 2.026, 24.497], [10.014, 2.025, 23.021], [2.176, 3.773, 24.119], [6.372, 0.127, 20.408], [1.934, 5.683, 10.342], [8.895, 7.277, 22.724], [6.126, 5.525, 24.486], [2.176, 7.274, 24.12], [6.172, 7.273, 22.527], [0.925, 7.277, 22.535], [3.877, 0.506, 18.34], [3.646, 0.277, 22.722], [8.102, 3.999, 19.826], [5.169, 10.179, 15.887], [2.18, 0.274, 24.12], [5.168, 2.009, 20.869], [6.304, 7.448, 20.41], [10.451, 3.915, 18.77], [6.069, 9.818, 18.478], [9.848, 0.467, 18.75], [0.878, 5.529, 24.487], [7.074, 1.684, 19.118], [8.568, 5.527, 24.538], [4.759, 5.524, 23.011], [3.861, 9.09, 18.887], [6.13, 2.027, 24.482], [4.87, 9.129, 20.785], [0.205, 7.07, 18.672], [9.27, 5.585, 19.024], [10.125, 8.961, 16.601], [8.898, 0.274, 22.729], [0.924, 0.273, 22.54], [6.173, 0.274, 22.529], [0.583, 0.219, 20.268], [10.01, 5.528, 23.014], [2.538, 9.828, 12.097], [1.833, 0.249, 16.594], [5.685, 4.22, 18.375], [7.298, 4.211, 15.782], [3.504, 3.355, 14.625], [6.129, 6.571, 15.962], [6.205, 4.588, 12.001], [4.291, 2.284, 16.566], [1.715, 3.886, 20.353], [6.695, 0.655, 14.051], [7.664, 6.761, 19.187], [10.208, 0.884, 15.259], [9.654, 9.017, 13.01], [5.022, 7.365, 18.773], [7.64, 8.307, 16.824], [0.87, 6.824, 16.512], [2.638, 6.214, 19.686], [7.673, 5.092, 10.3], [7.071, 1.643, 16.137]]}, "structure_after_r2SCAN": {"cell_angstrom": [10.5, 10.5, 30.0], "elements": "O O O O Si O Si O O O O O Si O O Si Si Si O Si Si O O O Si O Si O O Si O O O Si O O O O O Si Si O O Si O O O O O Si Si O O O O O O Si Si O Si O O O Si Si O O Si O O Si O O Hf Hf O O O O O O O O O Hf Hf O Hf O Hf Hf Hf Hf O O Hf O Hf O O O O O O O O Hf Hf O Hf Hf Hf O O O Hf O O O O O O Hf O Hf O O O O O O Hf Hf O O O Hf O O O O Hf Hf O O O Ac Sr O Ac O Ac Ac O O Sr O Ac Ac O O O", "tags": "1011000011011110101110010000111011011111000100010111010000001110010100101121121211222112121112222122121112122222112222212112111112122121111222121111111111111111111", "positions_angstrom": [[3.266, 7.95, 10.449], [8.443, 6.073, 7.999], [9.385, 3.296, 16.892], [6.106, 3.334, 13.751], [9.724, 2.888, 8.48], [2.887, 0.908, 8.185], [4.263, 3.494, 7.152], [10.034, 6.24, 5.989], [0.886, 9.259, 10.224], [9.062, 0.703, 12.177], [4.219, 4.968, 6.486], [9.796, 6.527, 10.417], [3.703, 1.736, 9.324], [4.404, 5.543, 10.734], [8.916, 3.312, 12.037], [7.697, 0.242, 6.01], [3.549, 0.629, 12.14], [8.454, 5.959, 6.366], [5.167, 1.071, 9.334], [0.72, 10.607, 15.941], [10.473, 2.933, 15.763], [3.634, 6.554, 8.347], [2.22, 6.694, 6.183], [3.528, 1.128, 13.661], [1.938, 1.7, 7.098], [7.77, 4.581, 5.776], [6.352, 8.117, 6.27], [4.83, 7.526, 6.125], [3.644, 6.4, 16.379], [6.065, 0.6, 10.562], [9.965, 3.724, 14.431], [3.028, 2.708, 6.396], [8.923, 8.824, 9.174], [8.902, 5.507, 9.441], [8.655, 2.882, 7.293], [9.296, 1.926, 9.729], [4.818, 5.793, 14.085], [8.09, 9.51, 14.655], [3.167, 1.646, 10.884], [8.692, 1.914, 11.229], [7.491, 9.409, 8.653], [9.236, 10.458, 5.566], [0.541, 7.594, 8.084], [2.039, 8.635, 11.184], [6.641, 9.567, 5.538], [3.904, 3.24, 8.745], [10.012, 4.357, 9.115], [6.828, 9.787, 10.077], [6.643, 8.289, 7.852], [3.359, 6.375, 9.926], [4.723, 6.935, 15.21], [1.145, 7.542, 12.049], [7.672, 0.173, 7.644], [8.382, 5.488, 13.47], [0.144, 10.117, 7.851], [0.609, 8.67, 5.683], [5.844, 3.1, 6.982], [0.024, 8.908, 8.932], [0.727, 7.261, 6.483], [7.322, 1.73, 5.458], [9.512, 4.432, 13.058], [7.027, 1.801, 11.076], [0.362, 5.07, 12.382], [1.306, 0.767, 5.926], [0.179, 10.134, 6.221], [0.653, 6.163, 11.226], [0.671, 2.4, 7.899], [4.136, 8.335, 14.604], [3.73, 6.478, 6.75], [7.495, 7.1, 5.724], [5.119, 0.2, 11.836], [7.357, 3.101, 6.364], [3.228, 4.436, 18.324], [10.243, 2.613, 20.83], [7.582, 7.937, 24.075], [4.319, 6.159, 18.3], [10.444, 9.617, 20.902], [8.73, 2.687, 24.502], [2.026, 2.239, 19.407], [9.056, 4.438, 22.69], [2.254, 9.808, 19.804], [9.134, 6.447, 16.96], [3.48, 6.183, 24.5], [1.082, 4.434, 22.497], [1.043, 9.686, 24.455], [5.887, 1.588, 17.269], [9.288, 2.932, 18.953], [8.731, 9.685, 24.503], [6.315, 4.329, 20.199], [6.331, 4.439, 22.49], [3.501, 10.042, 15.364], [2.807, 2.594, 17.588], [1.187, 8.083, 20.368], [7.582, 4.437, 24.076], [3.486, 9.69, 24.499], [6.29, 9.688, 24.444], [4.922, 9.689, 22.969], [1.499, 3.375, 16.093], [10.174, 9.687, 22.98], [3.485, 2.687, 24.499], [5.344, 6.1, 20.721], [3.801, 4.437, 22.682], [10.506, 6.348, 20.837], [7.571, 9.756, 20.695], [3.153, 9.034, 17.088], [3.806, 7.938, 22.69], [1.43, 9.636, 14.78], [4.921, 2.689, 22.969], [7.585, 0.936, 24.076], [1.041, 2.688, 24.457], [10.173, 2.688, 22.982], [2.335, 4.436, 24.08], [6.458, 0.779, 20.335], [1.848, 5.783, 10.231], [9.054, 7.94, 22.684], [6.285, 6.188, 24.447], [2.335, 7.937, 24.08], [6.332, 7.936, 22.488], [1.084, 7.94, 22.496], [4.105, 1.154, 18.36], [3.805, 0.94, 22.683], [8.242, 4.588, 19.868], [5.334, 10.709, 15.818], [2.34, 0.937, 24.081], [5.329, 2.671, 20.84], [6.417, 8.124, 20.392], [10.583, 4.541, 18.734], [6.228, 10.377, 18.429], [10.048, 1.115, 18.717], [1.037, 6.191, 24.448], [7.218, 2.297, 19.033], [8.728, 6.19, 24.499], [4.919, 6.187, 22.971], [3.992, 9.709, 18.798], [6.289, 2.69, 24.443], [4.978, 9.782, 20.744], [0.17, 7.755, 18.709], [9.373, 6.174, 19.025], [10.332, 9.51, 16.7], [9.058, 0.937, 22.69], [1.084, 0.936, 22.5], [6.333, 0.936, 22.49], [0.769, 0.866, 20.227], [10.169, 6.19, 22.975], [2.54, 9.858, 12.084], [2.082, 0.818, 16.523], [5.904, 4.908, 18.302], [7.365, 4.686, 15.8], [3.724, 3.614, 14.397], [6.157, 7.02, 15.985], [6.257, 5.037, 12.079], [4.506, 2.874, 16.493], [1.868, 4.513, 20.3], [6.934, 1.012, 13.974], [7.79, 7.363, 19.266], [10.35, 1.345, 15.328], [9.914, 9.322, 13.223], [5.168, 7.993, 18.746], [7.806, 8.729, 16.884], [1.166, 7.418, 16.661], [2.678, 6.899, 19.421], [7.63, 5.001, 10.194], [7.257, 2.167, 16.02]]}, "run_times": ["melt and quench of 2 cells with the learned potential PET-MAD, 64 runs (163 atoms): 2,123 to 6,211 s each on 4 vCPUs (AMD EPYC, Intel Xeon).", "r²SCAN relaxation, 128 runs (163 atoms): 343 to 2,501 s each on 16 vCPUs (AMD EPYC, Intel Xeon).", "HSE06 single point, 4 runs (163 atoms): 776 to 2,224 s each on 16 vCPUs (AMD EPYC, Intel Xeon)."]}